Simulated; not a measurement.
{"material": "I4/mcm Hf₂Si(001) on P-6m2 WN(10-10)", "family": "joints between two conductors", "design": {"substrate": "WN", "film": "Hf2Si", "fit": 1}, "method": "One abrupt interface between two stoichiometric slabs in vacuum, at 0 K, with the film strained to the substrate. Indices are on the axes of each space group's standard setting. Each crystal was relaxed beforehand in r²SCAN+rVV10 in VASP. The learned potential PET-MAD ranked its faces and endings, and with D3 chose the arrangement, and but for magnetic metals and some other magnets set the film's thinning and inner displacements and each slab's far face, which DFT holds as they are. r²SCAN+rVV10 in our DFT code (PAW, 480 eV, dipole correction) relaxed up to 6 Å on each side of the interface, and the same atoms of each slab alone, for up to three pairs of endings. The values are those of the pair with the highest work of separation less the cost of its two cuts, which is the potential's less what the bare slabs gain in DFT.", "check_against_measurements": {"summary": "The works were compared with published values for 30 pairs. The 6 pairs of solid elements, whose values rest on estimated surface energies, were 0.27 J/m² off (root mean square), but the 24 of a metal on a carbide, nitride or boride, mostly measured as liquid drops and then raised by 28% (the median by which the solid metals' calculated surface energies exceed their liquids' measured surface tensions), were 1.3 J/m² too high on average, and their differences hardly beat predicting none (1.15 against 1.26 J/m²). The work functions of 41 faces, nearly all of elements, were 0.31 eV off, and 0.11 eV too low on average. Works between other compounds, and the distance, are unchecked. About a fifth of the library was added after this comparison: most of its magnets, ordered alloys and semimetals, every crystal of over 24 atoms, and those with Pr, Nd or a noble gas.", "properties": {"work of separation": {"bar": "missed, with an error in a change of 1.18 J/m², against a bar of 0.45 and 1.44 for predicting no change", "least_change_taken_as_resolved": "1.45 J/m²"}, "contact potential": {"bar": "missed, with an error in a change of 0.41 eV, against a bar of 0.30 and 0.82 for predicting no change", "least_change_taken_as_resolved": "0.45 eV"}}}, "warnings": ["Nothing tests how far the two crystals would react in time, or whether this interface could be grown. Other faces, endings or oxygen contents can give very different values."], "substrate": {"formula": "WN", "space_group": "P-6m2", "lattice_lengths_A": [2.845, 2.845, 2.888], "face": "(10-10)", "cells_in_the_ending": 1, "outer_planes_before_relaxing": "N, W at 0.8 Å, N at 2.5 Å", "on_the_relaxed_bare_face": "each element's outermost atom lies at a depth of 0.0 Å for N and 0.7 Å for W", "bare_work_function_eV": 5.08}, "film": {"formula": "Hf2Si", "space_group": "I4/mcm", "lattice_lengths_A": [6.538, 6.538, 5.157], "face": "(001)", "cells_in_the_ending": 1, "outer_planes_before_relaxing": "Hf₄, Si₂ at 1.3 Å, Hf₄ at 2.6 Å", "on_the_relaxed_bare_face": "each element's outermost atom lies at a depth of 0.0 Å for Hf and 1.2 Å for Si", "note": "The lattice lengths are the unstrained crystal's, and the bare levels the strained film's.", "bare_work_function_eV": 4.44}, "fit": "1 cell of Hf₂Si(001) on 5 of WN(10-10), with [010] along [2-423], in 41.1 Å² and 80 atoms; the film is strained by −1.2% and −2.7% in the plane and +1.3% along its normal", "values": {"work_of_separation_J_per_m2": 4.39, "shortest_distance_across_A": 2.16, "contact_potential_eV": -0.64}, "standard_errors": {}, "definitions": {"work_of_separation_J_per_m2": "The energy to part the interface into two relaxed slabs, with the film still strained.", "shortest_distance_across_A": "The shortest distance between an atom of the substrate and one of the film.", "contact_potential_eV": "The film's work function less the substrate's, on the bare faces that join."}, "search": ["the learned potential PET-MAD, with D3's dispersion, relaxed 30 placings of 3 pairs of endings, and has a work of separation of 4.21 J/m² for this one", "WN ends, before relaxing and in one cell of its face, in N, W at 0.8 Å, N at 2.5 Å", "Hf₂Si ends, before relaxing and in one cell of its face, in Hf₄, Si₂ at 1.3 Å, Hf₄ at 2.6 Å"], "other_endings": ["in the same DFT with Hf₂Si ending in Si, Hf₄ at 1.3 Å, Si₂ at 2.6 Å (the cut goes through a plane of Si₂, and leaves it partly filled, with Si), which ranks 1.20 J/m² behind: contact potential −0.59 eV and work of separation 3.16 J/m², with a bare work function of 4.48 eV for Hf₂Si and Si–N nearest across (its joined cell's furthest atom, of N, moved 1.58 Å; less sure, for a rearranged joined cell and the start of a reaction or of mixing)"], "bonding": "shortest distance across 2.16 Å (Hf–N, the film's atom first); contacts within 1.17 times their covalent radii and 0.7 Å of both atoms' shortest: Hf–N 19.5 per nm² at 2.16–2.51 Å, Hf–W 4.9 per nm² at 2.89 Å", "structure": {"cell_A": [[-5.69, 2.888, 0.0], [-2.845, -5.776, 0.0], [0.0, 0.0, 38.4]], "symbols": "W N W N W N W N W N W N W N W N W N W N W N W N W N W N W N W N W N W N W N W N W N W N W N W N W N Si Si Hf Hf Hf Hf Si Si Hf Hf Hf Hf Si Si Hf Hf Hf Hf Si Si Hf Hf Hf Hf Si Si Hf Hf Hf Hf", "substrate_atoms": 50, "positions_from_the_learned_potential_A": [[-5.69, -2.89, 7.22], [-4.27, -1.45, 7.93], [-4.27, -2.89, 9.58], [-2.85, -1.44, 10.43], [-5.69, -2.89, 12.06], [-4.27, -1.44, 12.88], [-4.26, -2.89, 14.51], [-2.84, -1.46, 15.32], [-5.69, -2.89, 16.96], [-4.26, -1.49, 17.69], [-5.69, -0.0, 7.22], [-4.27, 1.44, 7.93], [-4.27, -0.0, 9.58], [-5.69, -4.33, 10.43], [-5.69, -0.0, 12.06], [-4.27, 1.44, 12.88], [-4.27, -0.0, 14.51], [-5.69, -4.31, 15.31], [-5.68, -0.0, 16.95], [-4.28, 1.47, 17.69], [-2.84, -2.89, 7.22], [-1.42, -1.45, 7.93], [-1.42, -2.89, 9.58], [-5.69, 1.45, 10.43], [-2.84, -2.89, 12.06], [-1.42, -1.44, 12.88], [-7.1, -0.0, 14.52], [-5.7, 1.47, 15.32], [-2.84, -2.91, 16.99], [-1.42, -1.45, 17.84], [-2.84, -0.0, 7.22], [-4.27, -4.33, 7.93], [-1.42, -0.0, 9.58], [-2.85, -4.33, 10.43], [-2.84, 0.0, 12.06], [-4.27, -4.33, 12.88], [-1.44, -0.0, 14.53], [-2.85, -4.33, 15.34], [-2.86, -0.0, 16.94], [-4.29, -4.34, 17.83], [-5.69, 2.89, 7.22], [-7.11, -1.45, 7.93], [-7.11, -2.89, 9.58], [-5.69, -1.44, 10.43], [-8.53, -2.89, 12.06], [-7.11, -1.44, 12.88], [-7.12, -2.89, 14.5], [-5.69, -1.46, 15.31], [-2.85, -5.77, 16.99], [-7.09, -1.45, 17.83], [-2.84, -4.35, 31.18], [-4.26, -0.01, 31.18], [-6.64, -0.01, 30.01], [-1.89, -0.02, 30.01], [-4.26, -2.41, 30.01], [-7.12, -3.39, 30.01], [-4.27, -0.02, 28.69], [-2.85, -4.35, 28.68], [-5.25, -4.25, 27.38], [-6.13, -1.55, 27.39], [-5.77, 1.89, 27.39], [-2.76, -1.92, 27.38], [-2.84, -4.35, 26.06], [-4.27, -0.01, 26.06], [-6.67, 0.08, 24.75], [-1.86, -0.11, 24.75], [-4.35, -2.44, 24.75], [-7.03, -3.36, 24.75], [-4.26, -0.01, 23.45], [-2.84, -4.35, 23.45], [-5.27, -4.25, 22.15], [-6.11, -1.56, 22.14], [-5.78, 1.88, 22.14], [-2.75, -1.9, 22.14], [-2.85, -4.34, 20.96], [-4.26, -0.01, 20.79], [-6.79, -0.02, 19.59], [-1.75, -0.01, 19.59], [-4.28, -2.53, 19.59], [-7.1, -3.28, 19.59]], "relaxed_positions_A": [[-5.69, -2.89, 7.22], [-4.27, -1.45, 7.93], [-4.27, -2.89, 9.58], [-2.85, -1.44, 10.43], [-5.69, -2.89, 12.06], [-4.27, -1.44, 12.88], [-4.25, -2.89, 14.51], [-2.84, -1.48, 15.32], [-5.69, -2.89, 16.98], [-4.26, -1.48, 17.73], [-5.69, -0.0, 7.22], [-4.27, 1.44, 7.93], [-4.27, -0.0, 9.58], [-5.69, -4.33, 10.43], [-5.69, 0.0, 12.06], [-4.27, 1.44, 12.88], [-4.27, -0.0, 14.52], [-5.69, -4.3, 15.3], [-5.69, -0.0, 16.94], [-4.27, 1.47, 17.73], [-2.84, -2.89, 7.22], [-1.42, -1.45, 7.93], [-1.42, -2.89, 9.58], [-5.69, 1.45, 10.43], [-2.84, -2.89, 12.06], [-1.42, -1.44, 12.88], [-7.1, -0.01, 14.54], [-5.7, 1.47, 15.32], [-2.84, -2.9, 17.0], [-1.42, -1.45, 17.86], [-2.84, -0.0, 7.22], [-4.27, -4.33, 7.93], [-1.42, -0.0, 9.58], [-2.85, -4.33, 10.43], [-2.84, 0.0, 12.06], [-4.27, -4.33, 12.88], [-1.44, 0.01, 14.54], [-2.85, -4.33, 15.34], [-2.85, -0.0, 16.94], [-4.28, -4.32, 17.88], [-5.69, 2.89, 7.22], [-7.11, -1.45, 7.93], [-7.11, -2.89, 9.58], [-5.69, -1.44, 10.43], [-8.53, -2.89, 12.06], [-7.11, -1.44, 12.88], [-7.13, -2.88, 14.51], [-5.69, -1.48, 15.3], [-2.85, -5.76, 17.0], [-7.1, -1.46, 17.87], [-2.84, -4.34, 31.27], [-4.27, -0.0, 31.27], [-6.65, -0.0, 30.1], [-1.89, -0.01, 30.1], [-4.26, -2.4, 30.1], [-7.12, -3.38, 30.1], [-4.27, -0.01, 28.77], [-2.85, -4.34, 28.77], [-5.25, -4.24, 27.47], [-6.13, -1.54, 27.47], [-5.77, 1.9, 27.47], [-2.76, -1.91, 27.47], [-2.84, -4.34, 26.15], [-4.27, -0.0, 26.14], [-6.67, 0.08, 24.84], [-1.86, -0.1, 24.84], [-4.35, -2.43, 24.84], [-7.03, -3.35, 24.84], [-4.27, -0.0, 23.54], [-2.84, -4.34, 23.54], [-5.26, -4.24, 22.21], [-6.12, -1.54, 22.21], [-5.77, 1.88, 22.2], [-2.76, -1.89, 22.2], [-2.84, -4.34, 21.0], [-4.27, -0.0, 20.86], [-6.76, -0.0, 19.62], [-1.78, -0.01, 19.62], [-4.28, -2.52, 19.62], [-7.1, -3.26, 19.62]], "largest_force_eV_per_A": 0.028}, "run_times": ["structure search with the learned potential PET-MAD and D3 (80 atoms): 180 s on 16 vCPUs (AMD EPYC).", "r²SCAN+rVV10 relaxation of a slab in our DFT code, 5 runs (30 to 80 atoms): 98 to 409 s each on 16 vCPUs (Intel Xeon).", "r²SCAN+rVV10 single point of a slab in our DFT code, 5 runs (30 to 80 atoms): 62 to 264 s each on 16 vCPUs (Intel Xeon)."]}